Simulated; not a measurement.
{"step": "CH2C(CH2)CHO* + O* → CH2C(CH2)CO* + OH*", "face": "Ru(0001)", "about": "Part of a network of reactions for the thermal atomic layer deposition of Ru on itself. The slab was cut from the crystal at rev-vdW-DF2's lattice (a = 2.711, c = 4.276 Å), and is 6.4 Å thick, with its lowest 50% of atoms held. In rev-vdW-DF2's tests of this slab with Cl, CO and an adatom, a finer k-mesh than the energies' moved an energy of adsorption by up to 0.01 eV (0.5%), a wider cell (where the site was the same) by 0.01 eV (0.6%), and more held layers by 0.07 eV (3.3%), where the percentages are of those energies' mean size.", "method": "Plane-wave PAW DFT in our DFT code. rev-vdW-DF2 made the structures and vibrations, from starts that learned potentials proposed, and r²SCAN+rVV10, optB88-vdW and RPBE are single points on those structures. optB88-vdW is close kin to rev-vdW-DF2, so their agreement shows little, and RPBE has no dispersion, so it binds large fragments too weakly. A star marks what is adsorbed. Each fragment is alone in its cell on a clean face, where a film that grows is crowded and rough. Energies are electronic, with no zero-point energy unless they say so. The slab is Ru64, with its lowest 32 atoms held, in a cell of 1.02 nm² by 22.5 Å, with a dipole correction. Its k-mesh is 2×2 shifted for structures and 3×3 shifted for energies, which are extrapolated from a Gaussian smearing of 0.2 eV. Each energy had a search for lower electronic states. rev-vdW-DF2's also tested for a magnet, and the other methods have spin only where it found one. Wavenumbers are with the slab held still, so by the reduced mass the stretch of a bond to one of its atoms is too low, by up to about half where that atom is much the lighter. Reactants and products are each at their lowest found, and apart, from runs that aren't among those timed here. Atoms count as bonded within 1.22 times the sum of their covalent radii plus 0.1 Å, and hollows of different stacking aren't told apart.", "search": "The learned potential PET-MAD began 18 scans and 40 guesses with the bonds half made, and refined the lowest, which it also tried at 24 other places. Another learned potential climbed from 32 copies of the lowest tops. DFT tried 2 of the lowest paths, and a lower one may exist. Moves between sites and conformers are taken to be faster than the step. One calculator jumped between all these structures, which is the likely cause of any warning on its trajectory's energy.", "known_errors": ["Against 15 barriers of small molecules on Ru, Rh, Ir and NiAl, derived from measurements (three are those of functionals that match molecular beams, one of them RPBE), the mean absolute error was 0.41 eV (46% of the mean size) in rev-vdW-DF2, 0.50 (55%) in r²SCAN+rVV10, 0.35 (39%) in optB88-vdW and 0.16 (18%) in RPBE. On average rev-vdW-DF2 put the 7 from the gas 0.56 eV (77%) too low, the 5 splittings on the surface 0.29 eV (31%) too low and the 3 recombinations 0.28 eV (22%) too high. In rev-vdW-DF2, 29 differences between them of over 0.2 eV (0.87 on average) were 58% off, and 86% had the right sign. So rev-vdW-DF2 missed our pass mark (0.2 eV and 25%, with differences under 50% off and 85% right in sign). RPBE met it. Trends between faces are barely tested. No measured case had a halogen, a precursor or a large ligand, or was on Mo or a silicide.", "A random 162 steps were searched again on PET-MAD alone, about three times as hard and from another seed. In rev-vdW-DF2 its top was over 0.1 eV lower (about 14% of a typical barrier) in 24, and that much higher in 11. Only 10 of the lower ones were converged saddles that lead to the products, and those were at most 0.5 eV lower.", "As a test of the program alone, VASP made r²SCAN+rVV10 single points on the same structures for 1099 steps of smaller fragments without spin. Its barriers differed from our DFT code's by a mean 0.004 eV (0.6% of their mean size), and by at most 0.03."], "outcome": "The top is a saddle that was converged on DFT's forces, with a negative curvature along its mode. DFT relaxations from its two sides gave the structures before and after it. Those could stop at 0.05 eV/Å, so either may be a shelf and no true minimum.", "top_above_the_reactants_eV": {"rev-vdW-DF2": 1.57, "r²SCAN+rVV10": 1.63, "optB88-vdW": 1.66, "RPBE": 1.55, "range": "0.11 eV, 7% of their mean size (0.09 eV without RPBE)"}, "reaction_energy_eV": {"rev-vdW-DF2": 0.55, "r²SCAN+rVV10": 0.56, "optB88-vdW": 0.61, "RPBE": 0.47, "range": "0.14 eV, 26% of their mean size (0.06 eV without RPBE)", "signs": "agree"}, "rates": {"about": "By transition-state theory, at kT/h over the highest in free energy of the top and the two sides, with no tunnelling, diffusion or count of equivalent paths. Where two fragments meet, a constant is per site, and is to be multiplied by both coverages. The adsorbate's atoms vibrate harmonically on a rigid slab, with imaginary modes and those under 50 cm⁻¹ raised to that, which understates the entropy of what is loosely bound.", "°C": [200, 300, 400], "forward": {"rev-vdW-DF2_zero_point_change_to_the_top_eV": -0.16, "rev-vdW-DF2_prefactor_over_the_top_at_300_°C_per_s": "1.3e+13", "log10_rate_constant_per_s": {"rev-vdW-DF2": [-1.9, 0.8, 2.7], "r²SCAN+rVV10": [-2.6, 0.2, 2.2], "optB88-vdW": [-3.0, -0.1, 2.0], "RPBE": [-1.8, 0.9, 2.8], "range": [1.2, 1.0, 0.8], "range_without_RPBE": [1.1, 0.9, 0.7]}}, "backward": {"rev-vdW-DF2_zero_point_change_to_the_top_eV": -0.12, "rev-vdW-DF2_prefactor_over_the_top_at_300_°C_per_s": "3.6e+12", "log10_rate_constant_per_s": {"rev-vdW-DF2": [3.1, 4.7, 5.9], "r²SCAN+rVV10": [2.5, 4.2, 5.5], "optB88-vdW": [2.6, 4.4, 5.6], "RPBE": [2.4, 4.2, 5.4], "range": [0.7, 0.5, 0.5], "range_without_RPBE": [0.6, 0.5, 0.4]}}}, "in_rev-vdW-DF2": {"apart": {"CH2C(CH2)CHO*": "C to 1 Ru (×3); O to 1 Ru", "O*": "O to 3 Ru", "CH2C(CH2)CO*": "C to 1 Ru (×3); C to 3 Ru; O to 1 Ru", "OH*": "O to 3 Ru"}, "along_the_path": {"before": {"eV_against_the_top_on_the_structures_mesh": -1.17, "parting_C8–H9_Å": 1.1, "forming_H9–O11_Å": 2.27, "bonded": "C to 1 Ru (×4); O to 1 Ru; O to 3 Ru"}, "top": {"eV_against_the_top_on_the_structures_mesh": 0.0, "parting_C8–H9_Å": 1.5, "forming_H9–O11_Å": 1.28, "bonded": "C to 1 Ru (×3); C to 3 Ru; H to 1 Ru; O to 1 Ru; O to 3 Ru"}, "after": {"eV_against_the_top_on_the_structures_mesh": -0.94, "parting_C8–H9_Å": 3.96, "forming_H9–O11_Å": 0.97, "bonded": "C to 1 Ru (×3); C to 3 Ru; O to 1 Ru; O to 3 Ru"}}, "at_the_top": {"bonds_to_the_slab_Å": {"C1–Ru(s)": [2.18], "C4–Ru(s)": [2.22], "C5–Ru(s)": [2.27], "C8–Ru(s)": [2.18, 2.37, 2.52], "H9–Ru(s)": [1.88], "O10–Ru(s)": [2.09], "O11–Ru(s)": [2.05, 2.07, 2.2]}, "own_bonds_Å": {"C1–C4": 1.47, "C4–C5": 1.43, "C4–C8": 1.46, "C8–O10": 1.31}, "bader_charge_e": -1.42, "bader_charges_e": {"C1": -0.15, "C4": -0.06, "C5": -0.16, "C8": 0.38, "O10": -1.02, "O11": -0.92}, "work_function_eV": {"clean": 5.3, "with_it": 4.92}, "d_band_centre_of_the_bonded_atoms_when_clean_eV": -1.46, "largest_move_of_a_slab_atom_Å": 0.13, "wavenumbers_cm-1": "1523i 101 141 179 266 281 306 327 343 372 392 434 464 565 608 623 731 853 884 924 971 985 1014 1194 1289 1308 1398 1403 1423 2968 3016 3033 3100", "structure_Å": "C1 0.00 0.00 2.17; H2 0.96 -0.26 2.63; H3 -0.41 0.92 2.60; C4 -0.95 -1.13 2.17; C5 -0.57 -2.50 2.27; H6 0.45 -2.73 2.58; H7 -1.33 -3.22 2.60; C8 -2.34 -0.89 1.76; H9 -3.01 0.46 1.81; O10 -3.33 -1.69 2.05; O11 -3.94 1.23 1.40; Ru(s) 0.28 0.40 0.05; Ru(s) -1.02 -1.96 0.11; Ru(s) -2.42 0.42 0.03; Ru(s) -3.80 -1.99 0.03; Ru(s) -3.79 2.81 0.06; Ru(s) -5.24 0.37 0.06"}}, "run_times": ["a search for a fragment's poses with the learned potential PET-MAD (74 atoms): 221 s on 16 vCPUs (AMD EPYC).", "a search for a step's saddles with the learned potential PET-MAD (75 atoms): 1,017 s on 16 vCPUs (AMD EPYC).", "rev-vdW-DF2 search for a saddle and its ends in our DFT code, with the learned potential PET-MAD choosing the steps (75 atoms): 470 s on 16 vCPUs (AMD EPYC).", "rev-vdW-DF2 relaxation of a slab in our DFT code (64 atoms): 29 s on 16 vCPUs (AMD EPYC).", "rev-vdW-DF2 single point on a slab in our DFT code, with a search for lower electronic states, 3 runs (64 to 75 atoms): 16 to 310 s each on 16 vCPUs (AMD EPYC).", "r²SCAN+rVV10 single point on a slab in our DFT code, with a search for lower electronic states, 2 runs (64 to 75 atoms): 128 to 130 s each on 16 vCPUs (AMD EPYC).", "optB88-vdW single point on a slab in our DFT code, with a search for lower electronic states, 2 runs (64 to 75 atoms): 32 to 45 s each on 16 vCPUs (AMD EPYC).", "RPBE single point on a slab in our DFT code, with a search for lower electronic states, 2 runs (64 to 75 atoms): 24 to 50 s each on 16 vCPUs (AMD EPYC).", "searches for saddles and their ends with a learned potential, and not DFT (75 atoms): 19 s on one shared H100.", "rev-vdW-DF2 force constants of an adsorbate by finite differences in our DFT code, 2 runs (75 atoms): 325 to 409 s each on 16 vCPUs (AMD EPYC)."]}